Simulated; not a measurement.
{"formula": "C20H17O2P", "space_group": "Cc", "property": "electric field gradients and quadrupole couplings", "method": {"name": "r²SCAN+rVV10", "program": "dft", "known_error": "In our tests on 74 crystals, 83 quadrupole couplings of various elements lay typically 10% from the measured ones, and within 25% four times in five, though small ones can be far off."}, "notes": ["The gradients are for atoms at rest. Vzz is the tensor's principal value of largest size. A coupling is the size of eQVzz/h, for the isotope's tabulated quadrupole moment Q (Stone, IAEA, INDC(NDS)-0833, 2021). A site's number counts its element's sites in the structure's order.", "Our tests had no ²H. Where water or a CH₃, NH₃ or NH₄ group turns, a measured coupling is an average, and can be far smaller.", "The remaining notes are on the crystal's structure and ground state.", "In a crystal of molecules, the gap in r²SCAN+rVV10 was typically 35 to 45% narrower than by G₀W₀ in our tests."], "caution": "Some of these results are doubtful; see the notes after them.", "values": {"sites": {"C1": {"Vzz_1e21_V_per_m2": 3.03, "asymmetry": 0.09}, "C2": {"Vzz_1e21_V_per_m2": 3.13, "asymmetry": 0.1}, "C3": {"Vzz_1e21_V_per_m2": 3.73, "asymmetry": 0.04}, "C4": {"Vzz_1e21_V_per_m2": 3.28, "asymmetry": 0.15}, "C5": {"Vzz_1e21_V_per_m2": 3.34, "asymmetry": 0.21}, "C6": {"Vzz_1e21_V_per_m2": 3.59, "asymmetry": 0.02}, "C7": {"Vzz_1e21_V_per_m2": 3.13, "asymmetry": 0.08}, "C8": {"Vzz_1e21_V_per_m2": 2.28, "asymmetry": 0.47}, "C9": {"Vzz_1e21_V_per_m2": -0.65, "asymmetry": 0.83}, "C10": {"Vzz_1e21_V_per_m2": 3.07, "asymmetry": 0.11}, "C11": {"Vzz_1e21_V_per_m2": 2.18, "asymmetry": 0.44}, "C12": {"Vzz_1e21_V_per_m2": 3.12, "asymmetry": 0.09}, "C13": {"Vzz_1e21_V_per_m2": 3.44, "asymmetry": 0.11}, "C14": {"Vzz_1e21_V_per_m2": 2.97, "asymmetry": 0.13}, "C15": {"Vzz_1e21_V_per_m2": 4.71, "asymmetry": 0.13}, "C16": {"Vzz_1e21_V_per_m2": 3.22, "asymmetry": 0.12}, "C17": {"Vzz_1e21_V_per_m2": 2.15, "asymmetry": 0.5}, "C18": {"Vzz_1e21_V_per_m2": 3.55, "asymmetry": 0.05}, "C19": {"Vzz_1e21_V_per_m2": 3.4, "asymmetry": 0.16}, "C20": {"Vzz_1e21_V_per_m2": 2.97, "asymmetry": 0.16}, "H1": {"Vzz_1e21_V_per_m2": 2.72, "asymmetry": 0.05, "isotope": "2H", "quadrupole_coupling_size_MHz": 0.188, "highest_NQR_line_MHz": 0.143}, "H2": {"Vzz_1e21_V_per_m2": 2.63, "asymmetry": 0.07, "isotope": "2H", "quadrupole_coupling_size_MHz": 0.182, "highest_NQR_line_MHz": 0.139}, "H3": {"Vzz_1e21_V_per_m2": 2.78, "asymmetry": 0.05, "isotope": "2H", "quadrupole_coupling_size_MHz": 0.192, "highest_NQR_line_MHz": 0.147}, "H4": {"Vzz_1e21_V_per_m2": 2.87, "asymmetry": 0.06, "isotope": "2H", "quadrupole_coupling_size_MHz": 0.198, "highest_NQR_line_MHz": 0.152}, "H5": {"Vzz_1e21_V_per_m2": 2.48, "asymmetry": 0.04, "isotope": "2H", "quadrupole_coupling_size_MHz": 0.171, "highest_NQR_line_MHz": 0.13}, "H6": {"Vzz_1e21_V_per_m2": 2.85, "asymmetry": 0.07, "isotope": "2H", "quadrupole_coupling_size_MHz": 0.197, "highest_NQR_line_MHz": 0.151}, "H7": {"Vzz_1e21_V_per_m2": 2.72, "asymmetry": 0.04, "isotope": "2H", "quadrupole_coupling_size_MHz": 0.188, "highest_NQR_line_MHz": 0.143}, "H8": {"Vzz_1e21_V_per_m2": 2.86, "asymmetry": 0.06, "isotope": "2H", "quadrupole_coupling_size_MHz": 0.198, "highest_NQR_line_MHz": 0.151}, "H9": {"Vzz_1e21_V_per_m2": 2.86, "asymmetry": 0.06, "isotope": "2H", "quadrupole_coupling_size_MHz": 0.197, "highest_NQR_line_MHz": 0.151}, "H10": {"Vzz_1e21_V_per_m2": 2.87, "asymmetry": 0.06, "isotope": "2H", "quadrupole_coupling_size_MHz": 0.198, "highest_NQR_line_MHz": 0.151}, "H11": {"Vzz_1e21_V_per_m2": 2.88, "asymmetry": 0.04, "isotope": "2H", "quadrupole_coupling_size_MHz": 0.199, "highest_NQR_line_MHz": 0.151}, "H12": {"Vzz_1e21_V_per_m2": 2.83, "asymmetry": 0.04, "isotope": "2H", "quadrupole_coupling_size_MHz": 0.196, "highest_NQR_line_MHz": 0.149}, "H13": {"Vzz_1e21_V_per_m2": 2.71, "asymmetry": 0.05, "isotope": "2H", "quadrupole_coupling_size_MHz": 0.187, "highest_NQR_line_MHz": 0.142}, "H14": {"Vzz_1e21_V_per_m2": 2.88, "asymmetry": 0.06, "isotope": "2H", "quadrupole_coupling_size_MHz": 0.199, "highest_NQR_line_MHz": 0.152}, "H15": {"Vzz_1e21_V_per_m2": 2.87, "asymmetry": 0.06, "isotope": "2H", "quadrupole_coupling_size_MHz": 0.198, "highest_NQR_line_MHz": 0.151}, "H16": {"Vzz_1e21_V_per_m2": 2.9, "asymmetry": 0.06, "isotope": "2H", "quadrupole_coupling_size_MHz": 0.2, "highest_NQR_line_MHz": 0.153}, "H17": {"Vzz_1e21_V_per_m2": 2.88, "asymmetry": 0.06, "isotope": "2H", "quadrupole_coupling_size_MHz": 0.199, "highest_NQR_line_MHz": 0.152}, "P": {"Vzz_1e21_V_per_m2": -0.68, "asymmetry": 0.66}, "O1": {"Vzz_1e21_V_per_m2": -18.1, "asymmetry": 0.28, "Vzz_axis": "at 90° to its shortest bond (to C)", "isotope": "17O", "quadrupole_coupling_size_MHz": 11.2, "highest_NQR_line_MHz": 3.31}, "O2": {"Vzz_1e21_V_per_m2": 8.77, "asymmetry": 0.02, "Vzz_axis": "towards a neighbouring P", "isotope": "17O", "quadrupole_coupling_size_MHz": 5.43, "highest_NQR_line_MHz": 1.63}}}, "structure": {"cell": {"a": 11.899, "b": 17.429, "c": 8.419, "beta": 116.19}, "sites": [["C", "4a", 0, 0.0054, 0], ["C", "4a", 0.0049, 0.435, 0.3611], ["C", "4a", 0.0498, 0.0778, 0.0023], ["C", "4a", 0.0608, 0.0595, 0.4817], ["C", "4a", 0.0667, 0.3701, 0.3442], ["C", "4a", 0.0682, 0.49, 0.4894], ["C", "4a", 0.161, 0.0853, 0.9862], ["C", "4a", 0.1724, 0.0524, 0.4658], ["C", "4a", 0.1826, 0.1985, 0.441], ["C", "4a", 0.1949, 0.4805, 0.6015], ["C", "4a", 0.1946, 0.3608, 0.4558], ["C", "4a", 0.2101, 0.3177, 0.0914], ["C", "4a", 0.2222, 0.0206, 0.9686], ["C", "4a", 0.2283, 0.3196, 0.9392], ["C", "4a", 0.2397, 0.1204, 0.4455], ["C", "4a", 0.258, 0.4163, 0.5844], ["C", "4a", 0.2961, 0.2801, 0.2425], ["C", "4a", 0.3312, 0.2829, 0.9364], ["C", "4a", 0.4004, 0.2442, 0.24], ["C", "4a", 0.4168, 0.245, 0.0869], ["H", "4a", 0.0035, 0.1285, 0.0196], ["H", "4a", 0.0145, 0.3271, 0.2457], ["H", "4a", 0.0174, 0.4605, 1.0015], ["H", "4a", 0.0208, 0.1154, 0.481], ["H", "4a", 0.092, 0.2035, 0.3233], ["H", "4a", 0.1299, 0.3466, 0.0927], ["H", "4a", 0.1625, 0.2051, 0.5555], ["H", "4a", 0.163, 0.3509, 0.8238], ["H", "4a", 0.2002, 0.1418, 0.9894], ["H", "4a", 0.2448, 0.4772, 0.2027], ["H", "4a", 0.3091, 0.0253, 0.9572], ["H", "4a", 0.3565, 0.4081, 0.6721], ["H", "4a", 0.3468, 0.284, 0.8188], ["H", "4a", 0.4063, 0.0572, 0.7733], ["H", "4a", 0.4143, 0.499, 0.0144], ["H", "4a", 0.4671, 0.2157, 0.3582], ["H", "4a", 0.4966, 0.216, 0.0841], ["P", "4a", 0.2833, 0.278, 0.4484], ["O", "4a", 0.3378, 0.1141, 0.4333], ["O", "4a", 0.4093, 0.2756, 0.6044]], "relaxed_in": "r²SCAN+rVV10", "starting_structure": "a measured one from the Crystallography Open Database"}, "ground_state": {"method": "r²SCAN+rVV10", "program": "dft", "energy_above_hull_meV_per_atom": 180, "magnetic_order": "none"}, "notes_on_the_results": {"notes": ["By Löwdin's projections, O1's p orbital along the axis of Vzz holds 1.85 electrons, and the two across it 1.44 each on average; O2's p orbital along the axis of Vzz holds 1.54 electrons, and the two across it 1.77 each on average. These counts move charge from anions to cations, so they compare only between sites with like neighbours, and to about 0.03 electron. In our tests such counts followed large changes of a gradient, but not always those of about 10%.", "Where the asymmetry is near 1, Vzz's sign and axis say little.", "The remaining notes are on the crystal's structure and ground state.", "Its volume ends 6% smaller than in the measured structure from which it began. The calculation leaves out thermal and zero-point expansion."]}, "run_times": {"this_property": ["r²SCAN+rVV10 single point with electric field gradients (80 atoms, 60 k-points): 40 s on 16 vCPUs (Intel Xeon).", "r²SCAN+rVV10 single point (80 atoms, 60 k-points): 76 s on 16 vCPUs (Intel Xeon).", "Together these used 31 vCPU-minutes."]}}